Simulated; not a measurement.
{"material": "Gd₃Si₅ on InAlAs₂(001)", "family": "semiconductors under one contact", "design": {"semiconductor": "InAlAs2", "face": "(001)", "contact": "Gd3Si5"}, "name": "Gd₃Si₅ on InAlAs₂(001)", "semiconductor": "InAlAs2", "semiconductor_face": "(001)", "contact": "Gd3Si5", "contact_structure": "AlB₂ type with ordered vacancies", "contact_space_group": "P-62m", "spin": "none, so any magnetic order is left out", "terminating_element": null, "segregated_element": null, "method": "Periodic cells of alternating semiconductor and contact, each with two interfaces and its own orientation of the contact, which takes the strain. The learned potential PET-MAD chose each cell's endings and arrangement. Our DFT code then relaxed all but the semiconductor's middle in r²SCAN (PAW, 480 eV). A barrier joins r²SCAN's Fermi level to the bulk's HSE06 band edges through the electrostatic potential in that middle, with spin–orbit coupling in the valence edge. It and the interface energy are means of the cell's two interfaces. The interface energy is against the bulk semiconductor and the strained contact, whose strain energy is the learned potential's, at the chemical potentials given, which are in the middle of any range that is left free, and against the pure element for any added atoms. That with no reservoir has each cell at the potentials that favour it least, of those that the two crystals allow with the difference between the two mixed elements held as given. A relaxation has settled once its forces are under 0.12 eV/Å and the next step promises under 0.03 eV, or once they are under 0.35 eV/Å and two steps have gained under 0.03 eV.", "check_against_measurements": {"summary": "The calculated electron barriers were compared with 84 published values, for cleanly laid metals and a few silicides on 16 semiconductors, and their difference between two semiconductors under one contact was 0.42 eV off (root mean square), or 0.38 eV without two partly finished cases. Diamond, SiC, GaN and ZnO were then set aside, as their barriers had been 0.6 to 1.2 eV off in separate checks of changing the contact, and on the other eleven it was 0.30 eV off, against 0.58 eV for predicting none, with barriers that were 0.16 eV too low on average, and nearly 0.4 eV on ZnS, ZnTe and CdTe. The difference between two contacts on one III–V crystal was worse than predicting none, and so was that between two nitrides or other such compounds on Si or Ge. On Ge, counting a later comparison, six of the seven contacts that were calculated under 0.35 eV measure 0.49 to 0.60. The ordered alloys, InAs, GaSb, AlSb, AlP, BP, BAs, BeTe, CdSe, the polar faces of CdS, compound contacts on any of these but Si and Ge, hole barriers, interface energies and the effect of changing the face are unchecked.", "properties": {"electron barrier": {"bar": "missed, with an error in a change of 0.42 eV, against a bar of 0.40 and 1.50 for predicting no change, once two partly finished cases are counted", "least_change_taken_as_resolved": "0.45 eV"}}, "failed": {"a barrier's change between two contacts on one III–V crystal": "an error in a change of 0.22 eV, against a bar of 0.40 and 0.17 for predicting no change", "a barrier's change between two nitrides or other such compounds on Si or Ge": "an error in a change of 0.36 eV, against a bar of 0.40 and 0.26 for predicting no change"}}, "known_limit": "Where our DFT code holds a lanthanide's 4f shell in the core, it uses pslibrary's PAW files with an added f projector. That projector was set by agreement with VASP, so a repeat in VASP isn't wholly independent.", "notes": ["arsenic's chemical potential is against its layers as r²SCAN relaxed them, which lie much further apart than in grey arsenic", "the 4f electrons of Gd are held in the core, as for a trivalent atom", "every interface is clean and at 0 K; the search lets the outer 3 to 4 Å of each crystal mix, which for a reactive metal can take up most or all of the contact, as that may be only 11 Å thick", "the search is short and can miss the lowest arrangement, and the barriers have no image lowering or band bending", "the k-mesh is shifted to leave out the zone's centre, so states at a band's very edge aren't sampled; a negative barrier means that the Fermi level lies in the band, and its size is rough", "VASP supplied the band edges' small steps from the k-mesh to the true extrema, and the spin–orbit shift", "the learned potential was given Y in place of Gd", "the two mixed elements' chemical potentials differ as the energies of formation of InAs and AlAs do, or as nearly as the contact allows", "InAlAs₂ is an ordered crystal, which stands for the alloy with equal parts"], "caution": "Some of these results are doubtful; see the notes after them.", "electron_barrier_eV": 0.36, "hole_barrier_eV": 1.0, "hse06_band_gap_eV": 1.36, "interface_energy_J_per_m2": 0.07, "interface_energy_with_no_reservoir_J_per_m2": 0.86, "values_are": "means over the cells", "cells_without_a_result": 0, "barrier_standard_error_eV": 0.15, "barrier_standard_error_is": "from the difference between a cell's two interfaces", "chemical_potentials_against_the_elements_eV": {"In": -0.37, "Al": -0.85, "As": -0.37, "Gd": -0.98, "Si": -0.59}, "cells": [{"contact_face": "(10-10)", "contact_strains_percent": [-0.7, -6.9], "area_angstrom2": 103.6, "formula": "Al24As55Gd39In24Si52", "electron_barrier_eV": 0.36, "hole_barrier_eV": 1.0, "interface_energy_J_per_m2": 0.07, "rough_electron_barriers_at_the_semiconductors_upper_and_lower_faces_from_the_field_in_its_middle_eV": [0.22, 0.51], "k_mesh": [4, 2, 1], "largest_force_eV_per_angstrom": 0.205, "relaxation_settled": false, "thickest_mixed_layer_angstrom": 1.5, "contact_atoms": 91, "contact_atoms_over_3.6_angstrom_from_the_semiconductors": 68, "structure_from_the_learned_potential": {"lattice_angstrom": [[8.311, 0.0, 0.0], [0.0, 12.467, 0.0], [-0.067, 4.049, 43.152]], "species": ["Si", "Si", "Si", "Si", "Gd", "Gd", "Si", "Gd", "Gd", "Si", "Si", "Si", "Gd", "Gd", "Gd", "Gd", "Si", "As", "As", "As", "As", "As", "As", "Si", "In", "Gd", "Gd", "In", "In", "In", "In", "As", "As", "As", "As", "As", "As", "In", "Al", "Al", "Al", "Al", "Al", "Al", "As", "As", "As", "As", "As", "As", "In", "In", "In", "In", "In", "In", "As", "As", "As", "As", "As", "As", "Al", "Al", "Al", "Al", "Al", "Al", "As", "As", "As", "As", "As", "As", "In", "In", "In", "In", "In", "In", "As", "As", "As", "As", "As", "As", "Al", "Al", "Al", "Al", "Al", "Al", "As", "As", "As", "As", "As", "As", "In", "In", "In", "In", "In", "In", "As", "As", "As", "As", "As", "As", "Al", "Al", "Al", "Al", "Al", "Al", "As", "As", "As", "As", "As", "As", "As", "Gd", "Gd", "Si", "Gd", "Gd", "Gd", "Si", "Si", "Si", "Si", "Si", "Si", "Si", "Si", "Si", "Gd", "Gd", "Gd", "Gd", "Gd", "Gd", "Gd", "Gd", "Si", "Si", "Si", "Si", "Si", "Si", "Si", "Si", "Gd", "Gd", "Gd", "Gd", "Si", "Si", "Si", "Si", "Si", "Si", "Si", "Si", "Si", "Si", "Si", "Si", "Gd", "Gd", "Gd", "Gd", "Gd", "Gd", "Gd", "Gd", "Si", "Si", "Si", "Si", "Si", "Si", "Si", "Si", "Gd", "Gd", "Gd", "Gd", "Si", "Si", "Si", "Si"], "cartesian_positions_angstrom": [[6.234, 4.418, -15.788], [6.233, 10.651, -15.939], [2.076, 4.447, -15.926], [2.078, 10.621, -15.866], [8.313, 12.609, -15.969], [4.156, 12.609, -15.966], [6.232, 2.133, -15.808], [4.186, 6.369, -15.931], [8.281, 6.368, -15.931], [2.078, 2.138, -15.758], [6.234, 8.363, -15.736], [2.077, 8.308, -15.697], [8.32, 3.195, -13.874], [4.146, 3.196, -13.876], [4.176, 9.683, -13.866], [8.288, 9.685, -13.866], [2.078, 5.971, -13.953], [8.162, 0.188, -13.17], [4.317, 0.185, -13.166], [6.233, 8.276, -12.116], [6.233, 4.383, -11.886], [2.079, 8.497, -12.156], [2.078, 4.151, -12.005], [6.24, 12.521, -11.78], [2.082, 12.514, -11.731], [8.478, 6.388, -11.689], [3.99, 6.385, -11.688], [6.24, 2.167, -10.278], [6.236, 10.333, -10.334], [2.081, 10.234, -10.102], [2.085, 2.264, -10.045], [0.347, 6.236, -8.716], [3.811, 6.236, -8.714], [8.252, 10.342, -8.605], [4.221, 10.344, -8.606], [8.254, 2.137, -8.562], [4.226, 2.136, -8.562], [6.234, 5.94, -9.464], [-0.008, -0.004, -7.274], [8.347, 4.198, -7.241], [8.32, 8.282, -7.262], [4.168, -0.003, -7.273], [4.132, 4.197, -7.242], [4.153, 8.284, -7.263], [6.236, -0.003, -5.909], [6.238, 4.193, -5.92], [6.236, 8.282, -5.919], [2.08, -0.004, -5.93], [2.083, 4.16, -5.879], [2.081, 8.308, -5.906], [6.233, 10.389, -4.298], [6.233, 2.078, -4.298], [6.233, 6.233, -4.298], [2.078, 10.389, -4.298], [2.078, 2.078, -4.298], [2.078, 6.233, -4.298], [0.0, 10.389, -2.695], [0.0, 2.078, -2.695], [0.0, 6.233, -2.695], [4.156, 10.389, -2.695], [4.156, 2.078, -2.695], [4.156, 6.233, -2.695], [0.0, 0.0, -1.348], [8.311, 4.156, -1.348], [8.311, 8.311, -1.348], [4.156, 0.0, -1.348], [4.156, 4.156, -1.348], [4.156, 8.311, -1.348], [6.233, 0.0, 0.0], [6.233, 4.156, 0.0], [6.233, 8.311, 0.0], [2.078, 0.0, 0.0], [2.078, 4.156, 0.0], [2.078, 8.311, 0.0], [6.233, 10.389, 1.603], [6.233, 2.078, 1.603], [6.233, 6.233, 1.603], [2.078, 10.389, 1.603], [2.078, 2.078, 1.603], [2.078, 6.233, 1.603], [0.0, 10.389, 3.206], [0.0, 2.078, 3.206], [0.0, 6.233, 3.206], [4.156, 10.389, 3.206], [4.156, 2.078, 3.206], [4.156, 6.233, 3.206], [0.0, 0.0, 4.554], [8.311, 4.156, 4.554], [8.311, 8.311, 4.554], [4.156, 0.0, 4.554], [4.156, 4.156, 4.554], [4.156, 8.311, 4.554], [6.234, 0.029, 5.939], [6.235, 4.151, 5.919], [6.233, 8.305, 5.924], [2.078, -0.03, 5.912], [2.076, 4.158, 5.864], [2.077, 8.274, 5.924], [2.074, 2.092, 7.431], [2.081, 10.353, 7.505], [6.236, 10.397, 7.499], [2.046, 6.176, 7.507], [6.229, 6.223, 7.52], [6.243, 2.108, 7.567], [4.081, 2.162, 9.105], [4.164, 10.367, 9.126], [0.004, 10.364, 9.119], [4.122, 6.163, 9.122], [0.083, 2.146, 9.125], [8.308, 6.179, 9.161], [4.134, 0.05, 10.351], [0.078, 0.022, 10.368], [4.117, 8.244, 10.42], [8.302, 8.279, 10.461], [4.213, 4.168, 10.596], [8.163, 4.151, 10.605], [6.272, 0.133, 11.657], [6.194, 7.948, 11.8], [6.174, 3.44, 11.86], [2.079, 8.403, 11.926], [2.114, 0.026, 11.897], [3.225, 4.37, 12.848], [0.784, 4.363, 12.87], [5.681, 10.392, 13.083], [4.158, 1.571, 13.458], [2.261, 10.473, 13.409], [8.244, 1.473, 13.502], [4.053, 7.128, 13.719], [8.288, 7.217, 13.715], [6.171, 4.601, 13.904], [6.161, 8.633, 15.363], [6.154, 12.436, 15.331], [6.185, 2.417, 15.355], [2.015, 8.536, 15.461], [2.029, 2.375, 15.48], [6.174, 6.29, 15.606], [2.013, 0.079, 15.459], [2.013, 6.254, 15.712], [8.325, 10.561, 15.722], [8.294, 4.336, 15.861], [4.053, 4.338, 15.879], [3.996, 10.566, 15.868], [8.253, 7.442, 17.511], [8.241, 1.219, 17.393], [4.074, 7.443, 17.52], [4.09, 1.222, 17.403], [1.986, 9.465, 17.657], [2.009, 3.214, 17.703], [6.172, 9.469, 17.608], [6.168, 3.233, 17.628], [1.998, 11.784, 17.828], [2.012, 5.536, 18.048], [6.173, 11.782, 17.742], [6.17, 5.555, 17.992], [8.233, 10.466, 19.515], [8.232, 4.15, 19.557], [4.09, 10.46, 19.519], [4.1, 4.15, 19.558], [2.008, 7.968, 19.556], [2.011, 1.652, 19.539], [6.17, 8.0, 19.527], [6.171, 1.675, 19.516], [2.008, 11.773, 21.147], [2.01, 5.537, 21.102], [6.165, 11.787, 21.122], [6.166, 5.533, 21.096], [2.006, 9.456, 21.473], [2.01, 3.204, 21.465], [6.164, 9.464, 21.469], [6.165, 3.2, 21.475], [8.244, 1.223, 21.601], [8.238, 7.46, 21.571], [4.085, 1.222, 21.598], [4.091, 7.461, 21.569], [8.242, 10.58, 23.274], [8.246, 4.347, 23.264], [4.089, 10.58, 23.272], [4.087, 4.347, 23.264], [2.008, 0.128, 23.432], [2.008, 6.368, 23.386], [6.163, 0.145, 23.4], [6.163, 6.366, 23.382], [2.013, 2.45, 23.806], [2.013, 8.679, 23.784], [6.169, 2.46, 23.84], [6.168, 8.683, 23.789], [8.251, 1.019, 25.424], [8.232, 7.283, 25.401], [4.081, 1.02, 25.424], [4.101, 7.282, 25.401], [2.013, 11.11, 25.312], [2.014, 4.947, 25.294], [6.167, 11.176, 25.29], [6.169, 4.915, 25.268]]}, "structure_relaxed_in_r2scan": {"lattice_angstrom": [[8.311, 0.0, 0.0], [0.0, 12.467, 0.0], [-0.072, 4.018, 43.282]], "species": ["Si", "Si", "Si", "Si", "Gd", "Gd", "Si", "Gd", "Gd", "Si", "Si", "Si", "Gd", "Gd", "Gd", "Gd", "Si", "As", "As", "As", "As", "As", "As", "Si", "In", "Gd", "Gd", "In", "In", "In", "In", "As", "As", "As", "As", "As", "As", "In", "Al", "Al", "Al", "Al", "Al", "Al", "As", "As", "As", "As", "As", "As", "In", "In", "In", "In", "In", "In", "As", "As", "As", "As", "As", "As", "Al", "Al", "Al", "Al", "Al", "Al", "As", "As", "As", "As", "As", "As", "In", "In", "In", "In", "In", "In", "As", "As", "As", "As", "As", "As", "Al", "Al", "Al", "Al", "Al", "Al", "As", "As", "As", "As", "As", "As", "In", "In", "In", "In", "In", "In", "As", "As", "As", "As", "As", "As", "Al", "Al", "Al", "Al", "Al", "Al", "As", "As", "As", "As", "As", "As", "As", "Gd", "Gd", "Si", "Gd", "Gd", "Gd", "Si", "Si", "Si", "Si", "Si", "Si", "Si", "Si", "Si", "Gd", "Gd", "Gd", "Gd", "Gd", "Gd", "Gd", "Gd", "Si", "Si", "Si", "Si", "Si", "Si", "Si", "Si", "Gd", "Gd", "Gd", "Gd", "Si", "Si", "Si", "Si", "Si", "Si", "Si", "Si", "Si", "Si", "Si", "Si", "Gd", "Gd", "Gd", "Gd", "Gd", "Gd", "Gd", "Gd", "Si", "Si", "Si", "Si", "Si", "Si", "Si", "Si", "Gd", "Gd", "Gd", "Gd", "Si", "Si", "Si", "Si"], "cartesian_positions_angstrom": [[6.235, 4.478, -15.814], [6.235, 10.681, -15.97], [2.08, 4.48, -16.044], [2.079, 10.709, -15.917], [8.293, 12.665, -16.005], [4.176, 12.665, -16.006], [6.234, 2.196, -15.836], [4.167, 6.432, -15.795], [8.302, 6.432, -15.796], [2.079, 2.176, -15.798], [6.235, 8.402, -15.731], [2.08, 8.412, -15.738], [8.315, 3.226, -13.872], [4.154, 3.225, -13.873], [4.176, 9.799, -13.846], [8.294, 9.798, -13.846], [2.078, 5.574, -13.859], [8.155, 0.235, -13.173], [4.314, 0.236, -13.173], [6.236, 8.302, -12.156], [6.235, 4.368, -11.905], [2.08, 8.457, -12.218], [2.08, 4.18, -11.859], [6.234, 12.531, -11.771], [2.079, 12.427, -11.784], [8.478, 6.413, -11.659], [3.99, 6.412, -11.66], [6.235, 2.183, -10.271], [6.234, 10.313, -10.352], [2.078, 10.182, -10.157], [2.079, 2.068, -10.047], [0.343, 6.219, -8.679], [3.815, 6.219, -8.678], [8.258, 10.326, -8.625], [4.21, 10.326, -8.626], [8.253, 2.135, -8.551], [4.217, 2.135, -8.551], [6.234, 5.794, -9.461], [-0.011, -0.021, -7.288], [8.345, 4.191, -7.224], [8.306, 8.271, -7.263], [4.168, -0.021, -7.288], [4.124, 4.191, -7.224], [4.162, 8.271, -7.264], [6.234, -0.007, -5.908], [6.234, 4.181, -5.899], [6.234, 8.289, -5.901], [2.078, -0.005, -5.927], [2.079, 4.155, -5.857], [2.079, 8.312, -5.902], [6.233, 10.389, -4.298], [6.233, 2.078, -4.298], [6.233, 6.233, -4.298], [2.078, 10.389, -4.298], [2.078, 2.078, -4.298], [2.078, 6.233, -4.298], [0.0, 10.389, -2.695], [0.0, 2.078, -2.695], [0.0, 6.233, -2.695], [4.156, 10.389, -2.695], [4.156, 2.078, -2.695], [4.156, 6.233, -2.695], [0.0, 0.0, -1.348], [8.311, 4.156, -1.348], [8.311, 8.311, -1.348], [4.156, 0.0, -1.348], [4.156, 4.156, -1.348], [4.156, 8.311, -1.348], [6.233, 0.0, 0.0], [6.233, 4.156, 0.0], [6.233, 8.311, 0.0], [2.078, 0.0, 0.0], [2.078, 4.156, 0.0], [2.078, 8.311, 0.0], [6.233, 10.389, 1.603], [6.233, 2.078, 1.603], [6.233, 6.233, 1.603], [2.078, 10.389, 1.603], [2.078, 2.078, 1.603], [2.078, 6.233, 1.603], [0.0, 10.389, 3.206], [0.0, 2.078, 3.206], [0.0, 6.233, 3.206], [4.156, 10.389, 3.206], [4.156, 2.078, 3.206], [4.156, 6.233, 3.206], [0.0, 0.0, 4.554], [8.311, 4.156, 4.554], [8.311, 8.311, 4.554], [4.156, 0.0, 4.554], [4.156, 4.156, 4.554], [4.156, 8.311, 4.554], [6.234, 0.043, 5.921], [6.237, 4.15, 5.913], [6.234, 8.295, 5.918], [2.079, 0.014, 5.897], [2.077, 4.165, 5.864], [2.078, 8.264, 5.916], [2.085, 2.12, 7.462], [2.089, 10.379, 7.444], [6.238, 10.406, 7.467], [2.061, 6.171, 7.526], [6.24, 6.214, 7.529], [6.255, 2.11, 7.572], [4.108, 2.17, 9.119], [4.153, 10.396, 9.047], [0.021, 10.396, 9.034], [4.144, 6.151, 9.128], [0.08, 2.148, 9.14], [8.313, 6.164, 9.162], [4.128, 0.037, 10.334], [0.101, -0.002, 10.358], [4.129, 8.292, 10.34], [8.324, 8.331, 10.361], [4.265, 4.158, 10.644], [8.172, 4.137, 10.652], [6.278, 0.192, 11.596], [6.223, 8.199, 11.661], [6.203, 3.466, 12.051], [2.081, 8.419, 11.803], [2.129, -0.032, 11.876], [3.237, 4.402, 12.864], [0.823, 4.381, 12.88], [5.567, 10.486, 13.074], [4.142, 1.592, 13.462], [2.175, 10.394, 13.367], [8.238, 1.435, 13.523], [4.029, 7.202, 13.671], [8.292, 7.29, 13.652], [6.19, 5.319, 13.525], [6.152, 8.589, 15.37], [6.142, 12.418, 15.388], [6.174, 2.282, 15.45], [2.003, 8.49, 15.509], [2.029, 2.324, 15.49], [6.173, 6.245, 15.629], [2.008, 0.038, 15.538], [2.012, 6.201, 15.66], [8.325, 10.537, 15.773], [8.25, 4.299, 15.801], [4.096, 4.307, 15.826], [3.98, 10.538, 15.927], [8.251, 7.413, 17.506], [8.227, 1.185, 17.442], [4.07, 7.413, 17.529], [4.103, 1.187, 17.453], [1.986, 9.454, 17.686], [2.011, 3.2, 17.679], [6.167, 9.43, 17.623], [6.169, 3.209, 17.659], [1.995, 11.757, 17.891], [2.006, 5.495, 17.972], [6.167, 11.713, 17.78], [6.168, 5.513, 17.955], [8.233, 10.41, 19.566], [8.235, 4.133, 19.58], [4.086, 10.405, 19.575], [4.093, 4.133, 19.58], [2.002, 8.014, 19.592], [2.006, 1.742, 19.559], [6.166, 7.988, 19.558], [6.166, 1.771, 19.572], [2.006, 11.734, 21.214], [2.008, 5.506, 21.177], [6.163, 11.732, 21.236], [6.164, 5.493, 21.177], [2.005, 9.441, 21.527], [2.008, 3.193, 21.504], [6.163, 9.432, 21.494], [6.164, 3.189, 21.528], [8.243, 1.203, 21.655], [8.235, 7.441, 21.632], [4.082, 1.202, 21.656], [4.091, 7.441, 21.627], [8.233, 10.563, 23.334], [8.252, 4.345, 23.305], [4.092, 10.562, 23.333], [4.075, 4.345, 23.304], [2.007, 0.076, 23.495], [2.008, 6.36, 23.448], [6.162, 0.106, 23.504], [6.163, 6.335, 23.433], [2.009, 2.386, 23.775], [2.006, 8.648, 23.809], [6.164, 2.422, 23.839], [6.164, 8.626, 23.756], [8.251, 0.974, 25.495], [8.221, 7.289, 25.45], [4.075, 0.974, 25.495], [4.105, 7.29, 25.448], [2.008, 11.117, 25.447], [2.007, 4.997, 25.37], [6.162, 11.15, 25.438], [6.163, 4.968, 25.344]]}}], "notes_on_the_results": {"notes": ["in cell 1 the two interfaces together are rich in the semiconductor's anions, as the search could choose among a face's endings and add atoms; a real contact with fewer to draw on could have another barrier", "the relaxation of cell 1 stopped before it had settled, so those values aren't a fully relaxed interface's", "in its cell the two crystals have mixed, so the interface isn't abrupt: the barrier there is that of the mixed layer found, and not of the contact's own crystal and face, and the interface energy includes the heat of that reaction, as far as this thin cell and short search let it go", "the search could add or remove atoms at the chemical potentials given, as if from a reservoir, and the interface energy includes what that gained; had the two crystals been their only source, with pure elements left over or the alloy's proportions shifted, the same cells would give 0.86 J/m², or less if those elements reacted in turn", "along (001) this ordered alloy is a stack of pure planes, and the search tried only three of each face's four endings, so which parent compound's layer meets the contact, and a surplus of up to a plane, may come from that limit or from only a slight preference"]}, "run_times": ["structure search with the learned potential PET-MAD (194 atoms): 667 s on 16 vCPUs (Intel Xeon).", "r²SCAN relaxation in our DFT code (194 atoms): 5,384 s on 16 vCPUs (AMD EPYC).", "r²SCAN single point in our DFT code (194 atoms): 479 s on 60 vCPUs (AMD EPYC)."]}